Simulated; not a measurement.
{"formula": "C20H28Ag2N4O10S2", "space_group": "P-1", "property": "electric field gradients and quadrupole couplings", "method": {"name": "r²SCAN+rVV10", "program": "dft", "known_error": "In our tests on 74 crystals, 83 quadrupole couplings of various elements lay typically 10% from the measured ones, and within 25% four times in five, though small ones can be far off."}, "notes": ["The gradients are for atoms at rest. Vzz is the tensor's principal value of largest size. A coupling is the size of eQVzz/h, for the isotope's tabulated quadrupole moment Q (Stone, IAEA, INDC(NDS)-0833, 2021). A site's number counts its element's sites in the structure's order.", "Our tests had no ²H, and no ¹⁴N in a molecule. Where water or a CH₃, NH₃ or NH₄ group turns, a measured coupling is an average, and can be far smaller.", "The remaining notes are on the crystal's structure and ground state.", "r²SCAN+rVV10 puts Cu's and Ag's filled d levels too high, so such a compound's gap is typically 0.6 to 1.1 eV too narrow, and can close."], "caution": "Some of these results are doubtful; see the notes after them.", "values": {"sites": {"Ag": {"Vzz_1e21_V_per_m2": -13.6, "asymmetry": 0.99}, "C1": {"Vzz_1e21_V_per_m2": 2.8, "asymmetry": 0.28}, "C2": {"Vzz_1e21_V_per_m2": 3.14, "asymmetry": 0.05}, "C3": {"Vzz_1e21_V_per_m2": 3.01, "asymmetry": 0.78}, "C4": {"Vzz_1e21_V_per_m2": 2.51, "asymmetry": 0.75}, "C5": {"Vzz_1e21_V_per_m2": 4.02, "asymmetry": 0.02}, "C6": {"Vzz_1e21_V_per_m2": 2.55, "asymmetry": 0.57}, "C7": {"Vzz_1e21_V_per_m2": 2.46, "asymmetry": 0.37}, "C8": {"Vzz_1e21_V_per_m2": 2.96, "asymmetry": 0.13}, "C9": {"Vzz_1e21_V_per_m2": 3.05, "asymmetry": 0.05}, "C10": {"Vzz_1e21_V_per_m2": 2.91, "asymmetry": 0.14}, "O1": {"Vzz_1e21_V_per_m2": -21.0, "asymmetry": 0.99, "isotope": "17O", "quadrupole_coupling_size_MHz": 13.0, "highest_NQR_line_MHz": 3.44}, "O2": {"Vzz_1e21_V_per_m2": -13.6, "asymmetry": 0.8, "isotope": "17O", "quadrupole_coupling_size_MHz": 8.43, "highest_NQR_line_MHz": 2.3}, "O3": {"Vzz_1e21_V_per_m2": 21.3, "asymmetry": 0.74, "isotope": "17O", "quadrupole_coupling_size_MHz": 13.2, "highest_NQR_line_MHz": 3.64}, "O4": {"Vzz_1e21_V_per_m2": -12.7, "asymmetry": 0.84, "isotope": "17O", "quadrupole_coupling_size_MHz": 7.83, "highest_NQR_line_MHz": 2.13}, "O5": {"Vzz_1e21_V_per_m2": 21.7, "asymmetry": 0.62, "isotope": "17O", "quadrupole_coupling_size_MHz": 13.4, "highest_NQR_line_MHz": 3.79}, "N1": {"Vzz_1e21_V_per_m2": -7.06, "asymmetry": 0.17, "Vzz_axis": "at 58° to its shortest bond (to C)", "isotope": "14N", "quadrupole_coupling_size_MHz": 3.49, "highest_NQR_line_MHz": 2.77}, "N2": {"Vzz_1e21_V_per_m2": 0.54, "asymmetry": 0.78, "Vzz_axis": "at 82° to its shortest bond (to O)", "isotope": "14N", "quadrupole_coupling_size_MHz": 0.267, "highest_NQR_line_MHz": 0.253}, "H1": {"Vzz_1e21_V_per_m2": 2.66, "asymmetry": 0.04, "isotope": "2H", "quadrupole_coupling_size_MHz": 0.184, "highest_NQR_line_MHz": 0.139}, "H2": {"Vzz_1e21_V_per_m2": 3.72, "asymmetry": 0.11, "isotope": "2H", "quadrupole_coupling_size_MHz": 0.257, "highest_NQR_line_MHz": 0.2}, "H3": {"Vzz_1e21_V_per_m2": 2.68, "asymmetry": 0.04, "isotope": "2H", "quadrupole_coupling_size_MHz": 0.186, "highest_NQR_line_MHz": 0.141}, "H4": {"Vzz_1e21_V_per_m2": 2.84, "asymmetry": 0.06, "isotope": "2H", "quadrupole_coupling_size_MHz": 0.196, "highest_NQR_line_MHz": 0.15}, "H5": {"Vzz_1e21_V_per_m2": 3.48, "asymmetry": 0.13, "isotope": "2H", "quadrupole_coupling_size_MHz": 0.24, "highest_NQR_line_MHz": 0.188}, "H6": {"Vzz_1e21_V_per_m2": 2.81, "asymmetry": 0.04, "isotope": "2H", "quadrupole_coupling_size_MHz": 0.195, "highest_NQR_line_MHz": 0.148}, "H7": {"Vzz_1e21_V_per_m2": 2.71, "asymmetry": 0.07, "isotope": "2H", "quadrupole_coupling_size_MHz": 0.187, "highest_NQR_line_MHz": 0.143}, "H8": {"Vzz_1e21_V_per_m2": 2.8, "asymmetry": 0.07, "isotope": "2H", "quadrupole_coupling_size_MHz": 0.193, "highest_NQR_line_MHz": 0.149}, "H9": {"Vzz_1e21_V_per_m2": 2.79, "asymmetry": 0.07, "isotope": "2H", "quadrupole_coupling_size_MHz": 0.193, "highest_NQR_line_MHz": 0.148}, "H10": {"Vzz_1e21_V_per_m2": 2.67, "asymmetry": 0.03, "isotope": "2H", "quadrupole_coupling_size_MHz": 0.185, "highest_NQR_line_MHz": 0.14}, "H11": {"Vzz_1e21_V_per_m2": 3.58, "asymmetry": 0.1, "isotope": "2H", "quadrupole_coupling_size_MHz": 0.248, "highest_NQR_line_MHz": 0.192}, "H12": {"Vzz_1e21_V_per_m2": 2.76, "asymmetry": 0.04, "isotope": "2H", "quadrupole_coupling_size_MHz": 0.191, "highest_NQR_line_MHz": 0.145}, "H13": {"Vzz_1e21_V_per_m2": 2.8, "asymmetry": 0.07, "isotope": "2H", "quadrupole_coupling_size_MHz": 0.193, "highest_NQR_line_MHz": 0.148}, "H14": {"Vzz_1e21_V_per_m2": 3.15, "asymmetry": 0.13, "isotope": "2H", "quadrupole_coupling_size_MHz": 0.218, "highest_NQR_line_MHz": 0.17}, "S": {"Vzz_1e21_V_per_m2": -22.2, "asymmetry": 0.62, "isotope": "33S", "quadrupole_coupling_size_MHz": 37.3, "highest_NQR_line_MHz": 19.8}}}, "structure": {"cell": {"a": 5.011, "b": 10.451, "c": 12.546, "alpha": 81.46, "beta": 77.85, "gamma": 80.76}, "sites": [["Ag", "2i", 0.2087, 0.4081, 0.3545], ["C", "2i", -0.006, 0.1664, 0.5728], ["C", "2i", 0.0675, 0.6413, 0.0336], ["C", "2i", 0.1689, 0.5557, 0.1158], ["C", "2i", 0.1618, 0.3528, 0.7491], ["C", "2i", 0.1616, 0.2683, 0.9372], ["C", "2i", 0.2553, 0.0809, 0.5351], ["C", "2i", 0.2788, 0.3533, 0.6289], ["C", "2i", 0.2785, 0.2654, 0.8267], ["C", "2i", 0.3582, 0.0755, 0.4232], ["C", "2i", 0.3993, 0.0048, 0.6114], ["O", "2i", 0.0134, 0.774, 0.7744], ["O", "2i", 0.1984, 0.9578, 0.1189], ["O", "2i", 0.2805, 0.6755, 0.642], ["O", "2i", 0.3518, 0.9189, 0.8981], ["O", "2i", 0.441, 0.7015, 0.7838], ["N", "2i", 0.0576, 0.5582, 0.2221], ["N", "2i", 0.24, 0.7181, 0.7335], ["H", "2i", 0.0874, 0.8581, 0.3398], ["H", "2i", 0.0119, 0.0042, 0.1245], ["H", "2i", 0.1624, 0.8399, 0.4743], ["H", "2i", 0.1663, 0.6372, 0.9485], ["H", "2i", 0.2403, 0.9287, 0.0458], ["H", "2i", 0.2462, 0.2004, 0.9997], ["H", "2i", 0.2461, 0.1327, 0.3629], ["H", "2i", 0.3439, 0.4812, 0.0974], ["H", "2i", 0.3205, 0.0083, 0.6987], ["H", "2i", 0.3559, 0.4461, 0.5955], ["H", "2i", 0.3918, 0.8377, 0.8644], ["H", "2i", 0.4476, 0.2744, 0.6135], ["H", "2i", 0.4583, 0.1961, 0.8013], ["H", "2i", 0.5255, 0.9572, 0.8825], ["S", "2i", 0.0227, 0.3413, 0.5493]], "relaxed_in": "r²SCAN+rVV10", "starting_structure": "a measured one from the Crystallography Open Database"}, "ground_state": {"method": "r²SCAN+rVV10", "program": "dft", "energy_above_hull_meV_per_atom": 299, "magnetic_order": "none"}, "notes_on_the_results": {"notes": ["By Löwdin's projections, N1's p orbital along the axis of Vzz holds 1.57 electrons, and the two across it 1.19 each on average; N2's p orbital along the axis of Vzz holds 0.98 electrons, and the two across it 1.07 each on average. These counts move charge from anions to cations, so they compare only between sites with like neighbours, and to about 0.03 electron. In our tests such counts followed large changes of a gradient, but not always those of about 10%.", "Where the asymmetry is near 1, Vzz's sign and axis say little.", "The remaining notes are on the crystal's structure and ground state.", "Its volume ends 7% smaller than in the measured structure from which it began. The calculation leaves out thermal and zero-point expansion."]}, "run_times": {"this_property": ["r²SCAN+rVV10 single point with electric field gradients (66 atoms, 72 k-points): 31 s on 16 vCPUs (AMD EPYC).", "r²SCAN+rVV10 single point (66 atoms, 72 k-points): 62 s on 16 vCPUs (AMD EPYC).", "Together these used 25 vCPU-minutes."]}}